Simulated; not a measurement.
{"formula": "Sc2SbO", "space_group": "Pmmn", "property": "orbital make-up of the electronic states", "method": {"name": "r²SCAN, with Löwdin's projections of the states", "program": "our DFT code", "known_error": "In our tests on 61 crystals, our DFT code and VASP agreed within 0.05 eV on a centre and 1 point on a share nine times in ten, but another choice of orbitals often changes a share by 10 to 60% of itself, and typically moves a centre by 0.1 eV, or by 0.3 for an early metal's d and 0.7 for a metal's p."}, "notes": ["Our DFT code projects the states on free atoms' orbitals, made orthogonal by Löwdin's method, and our own script averages over energy, so counts and shares are approximate.", "A shell's centre is the mean energy of the middle 80% of its filled states, over all its element's atoms, and its marks are the means around their 10% and 90% points. Its count includes its share of the bonds, so a formally empty shell has one too.", "What a shell has below the lowest energy that is counted, as in the 2s bands of N, O and F, is left out, so its count can be short.", "Energies are from the Fermi level, and states are counted down to −12 eV, or −17 for Sb 5s. A shell may have gaps between its marks, so its centre is a mean and needn't be a level. Weight in a distant band can pull a mark far out, and the centre too.", "Densities of states are of both spins, and are converged to about 5%, except beside narrow peaks and in dips. Those at the Fermi level are averaged over about 0.1 eV, so beside a steep edge they take in its tail.", "The rest of the states lies in shells that aren't named, such as most elements' outer s, or in no orbital, as between the atoms. Most metals' empty p shells aren't projected on, so their neighbours' counts and shares take in part of that weight.", "The d shell of Sc is wide enough to take in part of the neighbours' states, so its weight in the filled states and at the Fermi level can be too high.", "These states are calculated without spin–orbit coupling, which would split Sb 5p."], "values": {"filled_shells": {"Sc 3d": {"electrons_per_atom": 1.7, "centre_eV": -3.4, "lower_mark_eV": -7.8, "upper_mark_eV": -0.2}, "Sb 5s": {"electrons_per_atom": 1.6, "centre_eV": -10.24, "lower_mark_eV": -10.8, "upper_mark_eV": -8.3}, "Sb 5p": {"electrons_per_atom": 4.0, "centre_eV": -3.21, "lower_mark_eV": -5.1, "upper_mark_eV": -2.0}, "O 2p": {"electrons_per_atom": 4.9, "centre_eV": -6.69, "lower_mark_eV": -7.4, "upper_mark_eV": -5.5}}, "states_at_the_fermi_level_per_eV_per_atom": 0.4, "mean_states_per_eV_per_atom_in_ranges_from_the_fermi_level": {"−1.5 to 0 eV": 0.18, "−0.3 to 0 eV": 0.41, "0 to 0.3 eV": 0.46, "0 to 1.5 eV": 0.82}, "shares_at_the_fermi_level_percent": {"Sc 3d": 87, "Sb 5p": 5, "O 2p": 2, "the rest": 6}, "states_at_the_fermi_level_per_eV_per_atom_of_its_element": {"Sc 3d": 0.7, "Sb 5s": 0.006, "Sb 5p": 0.081, "O 2p": 0.029}}, "structure": {"origin_choice": 2, "cell": {"a": 4.137, "b": 4.201, "c": 8.295}, "sites": [["Sc", "2a", 0.25, 0.25, 0.1664], ["Sc", "2b", 0.25, 0.75, 0.4939], ["Sb", "2a", 0.25, 0.25, 0.8107], ["O", "2a", 0.25, 0.25, 0.4297]], "relaxed_in": "r²SCAN", "starting_structure": "a calculated one from the Alexandria database"}, "ground_state": {"method": "r²SCAN", "program": "our DFT code", "energy_above_hull_meV_per_atom": 45, "magnetic_order": "none"}, "notes_on_the_results": {"notes": ["Within 1.5 eV of the Fermi level the density of states, per eV and atom and averaged over about 0.1 eV, is highest (1.73) at the upper end of that range. Within 1.5 eV of the Fermi level it is lowest (0.027) at −1.15 eV."]}, "run_times": {"this_property": ["Our DFT code, r²SCAN single point with density of states (8 atoms, 405 k-points, 2,048-point k-mesh for the density of states): 18 s on 16 vCPUs (AMD EPYC)."]}}